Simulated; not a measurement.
{"step": "CH2CCH2* → CH2CCH* + H*", "face": "RuAl(100)", "about": "Part of a network of reactions for the thermal atomic layer deposition of RuAl on itself. The slab was cut from the crystal at rev-vdW-DF2's lattice (a = 2.993 Å), and is 8.8 Å thick, with its lowest 57% of atoms held and Al outermost. In rev-vdW-DF2 it had the lowest surface energy of 8 endings of 5 low-index faces that aren't polar, each in its smallest cell, at chemical potentials midway between those of the film's equilibria with its two neighbouring solids. In rev-vdW-DF2's tests of this slab with Cl, CO and an adatom, a finer k-mesh than the energies' moved an energy of adsorption by up to 0.02 eV (0.9%), a wider cell (where the site was the same) by 0.02 eV (0.9%), and more held layers by 0.02 eV (1.2%), where the percentages are of those energies' mean size.", "method": "Plane-wave PAW DFT in our DFT code. rev-vdW-DF2 made the structures and vibrations, from starts that learned potentials proposed, and r²SCAN+rVV10, optB88-vdW and RPBE are single points on those structures. optB88-vdW is close kin to rev-vdW-DF2, so their agreement shows little, and RPBE has no dispersion, so it binds large fragments too weakly. A star marks what is adsorbed. Each fragment is alone in its cell on a clean face, where a film that grows is crowded and rough. Energies are electronic, with no zero-point energy unless they say so. The slab is Al48Ru36, with its lowest 48 atoms held, in a cell of 1.07 nm² by 25 Å, with a dipole correction. Its k-mesh is 2×2 shifted for structures and 3×3 for energies, which are extrapolated from a Gaussian smearing of 0.2 eV. Each energy had a search for lower electronic states. rev-vdW-DF2's also tested for a magnet, and the other methods have spin only where it found one. Wavenumbers are with the slab held still, so by the reduced mass the stretch of a bond to one of its atoms is too low, by up to about half where that atom is much the lighter. Reactants and products are each at their lowest found, and apart, from runs that aren't among those timed here. Free molecules and solids were relaxed in rev-vdW-DF2 too, in cells and meshes of their own, and each method has one cutoff for them and the slab. Atoms count as bonded within 1.22 times the sum of their covalent radii plus 0.1 Å, and hollows of different stacking aren't told apart.", "search": "The learned potential PET-MAD began 18 scans and 40 guesses with the bonds half made, and refined the lowest, which it also tried at 24 other places. Another learned potential climbed from 32 copies of the lowest tops. DFT tried 2 of the lowest paths, and a lower one may exist. Moves between sites and conformers are taken to be faster than the step. One calculator jumped between all these structures, which is the likely cause of any warning on its trajectory's energy.", "known_errors": ["Against 15 barriers of small molecules on Ru, Rh, Ir and NiAl, derived from measurements (three are those of functionals that match molecular beams, one of them RPBE), the mean absolute error was 0.41 eV (46% of the mean size) in rev-vdW-DF2, 0.50 (55%) in r²SCAN+rVV10, 0.35 (39%) in optB88-vdW and 0.16 (18%) in RPBE. On average rev-vdW-DF2 put the 7 from the gas 0.56 eV (77%) too low, the 5 splittings on the surface 0.29 eV (31%) too low and the 3 recombinations 0.28 eV (22%) too high. In rev-vdW-DF2, 29 differences between them of over 0.2 eV (0.87 on average) were 58% off, and 86% had the right sign. So rev-vdW-DF2 missed our pass mark (0.2 eV and 25%, with differences under 50% off and 85% right in sign). RPBE met it. Trends between faces are barely tested. No measured case had a halogen, a precursor or a large ligand, or was on Mo or a silicide.", "A random 162 steps were searched again on PET-MAD alone, about three times as hard and from another seed. In rev-vdW-DF2 its top was over 0.1 eV lower (about 14% of a typical barrier) in 24, and that much higher in 11. Only 10 of the lower ones were converged saddles that lead to the products, and those were at most 0.5 eV lower.", "As a test of the program alone, VASP made r²SCAN+rVV10 single points on the same structures for 1099 steps of smaller fragments without spin. Its barriers differed from our DFT code's by a mean 0.004 eV (0.6% of their mean size), and by at most 0.03."], "outcome": "The top is a saddle that was converged on DFT's forces, with a negative curvature along its mode. DFT relaxations from its two sides gave the structures before and after it. Those could stop at 0.05 eV/Å, so either may be a shelf and no true minimum.", "top_above_the_reactants_eV": {"rev-vdW-DF2": 1.31, "r²SCAN+rVV10": 1.46, "optB88-vdW": 1.3, "RPBE": 1.41, "range": "0.16 eV, 12% of their mean size (0.16 eV without RPBE)"}, "top_above_the_free_molecule_eV": {"rev-vdW-DF2": -0.46, "r²SCAN+rVV10": -0.26, "optB88-vdW": -0.52, "RPBE": 0.28, "range": "0.80 eV, 211% of their mean size (0.26 eV without RPBE)", "signs": "differ, but only by RPBE's"}, "reaction_energy_eV": {"rev-vdW-DF2": 0.31, "r²SCAN+rVV10": 0.34, "optB88-vdW": 0.3, "RPBE": 0.48, "range": "0.18 eV, 50% of their mean size (0.04 eV without RPBE)", "signs": "agree"}, "rates": {"about": "By transition-state theory, at kT/h over the highest in free energy of the top and the two sides, with no tunnelling, diffusion or count of equivalent paths. Where two fragments meet, a constant is per site, and is to be multiplied by both coverages. The adsorbate's atoms vibrate harmonically on a rigid slab, with imaginary modes and those under 50 cm⁻¹ raised to that, which understates the entropy of what is loosely bound.", "°C": [200, 300, 400], "forward": {"rev-vdW-DF2_zero_point_change_to_the_top_eV": -0.15, "rev-vdW-DF2_prefactor_over_the_top_at_300_°C_per_s": "5.0e+12", "log10_rate_constant_per_s": {"rev-vdW-DF2": [0.3, 2.5, 4.1], "r²SCAN+rVV10": [-1.3, 1.2, 3.0], "optB88-vdW": [0.4, 2.6, 4.1], "RPBE": [-0.8, 1.6, 3.3], "range": [1.7, 1.4, 1.1], "range_without_RPBE": [1.7, 1.4, 1.1]}}, "backward": {"rev-vdW-DF2_zero_point_change_to_the_top_eV": -0.03, "rev-vdW-DF2_prefactor_over_the_top_at_300_°C_per_s": "1.1e+13", "log10_rate_constant_per_s": {"rev-vdW-DF2": [2.6, 4.5, 5.8], "r²SCAN+rVV10": [1.4, 3.4, 4.9], "optB88-vdW": [2.6, 4.4, 5.8], "RPBE": [3.4, 5.1, 6.3], "range": [2.0, 1.7, 1.4], "range_without_RPBE": [1.2, 1.1, 0.9]}}, "from_the_gas": {"about": "Of an ideal gas that is trapped at every collision, and then either leaves or takes this step, on 15 sites a nm².", "collisions_per_site_and_s_at_10_Pa": [13000.0, 12000.0, 11000.0], "log10_chance_per_collision": {"rev-vdW-DF2": [0.0, -0.2, -0.6], "r²SCAN+rVV10": [-1.0, -1.6, -2.0], "optB88-vdW": [0.0, -0.1, -0.3], "RPBE": [-6.7, -6.3, -6.0], "range": [6.7, 6.2, 5.7], "range_without_RPBE": [1.0, 1.5, 1.7]}}}, "in_rev-vdW-DF2": {"apart": {"CH2CCH2*": "C to 1 Al (×3)", "CH2CCH*": "C to 2 Al and 1 Ru; C to 2 Al; C to 1 Al", "H*": "H to 1 Al"}, "along_the_path": {"before": {"eV_against_the_top_on_the_structures_mesh": -1.27, "parting_C5–H7_Å": 1.1, "bonded": "C to 1 Al (×3)"}, "top": {"eV_against_the_top_on_the_structures_mesh": 0.0, "parting_C5–H7_Å": 1.74, "bonded": "C to 1 Al (×2); C to 2 Al; H to 1 Al"}, "after": {"eV_against_the_top_on_the_structures_mesh": -0.34, "parting_C5–H7_Å": 2.72, "bonded": "C to 1 Al (×2); C to 2 Al; H to 1 Al"}}, "at_the_top": {"bonds_to_the_slab_Å": {"C1–Al(s)": [2.09], "C4–Al(s)": [2.04, 2.41], "C5–Al(s)": [2.02], "H7–Al(s)": [1.69]}, "own_bonds_Å": {"C1–H2": 1.1, "C1–H3": 1.1, "C1–C4": 1.45, "C4–C5": 1.43, "C5–H6": 1.1}, "bader_charge_e": -2.42, "bader_charges_e": {"C1": -0.53, "H2": -0.01, "H3": 0.0, "C4": -0.72, "C5": -0.64, "H6": 0.02, "H7": -0.54}, "work_function_eV": {"clean": 3.36, "with_it": 3.89}, "largest_move_of_a_slab_atom_Å": 0.24, "wavenumbers_cm-1": "857i 188 216 240 308 397 454 572 628 689 791 889 942 1056 1113 1250 1390 1527 2930 2949 3023", "structure_Å": "C1 0.00 0.00 2.21; H2 0.78 -0.72 2.49; H3 -0.11 0.82 2.93; C4 -1.21 -0.52 1.63; C5 -2.50 0.06 1.84; H6 -2.75 0.28 2.90; H7 -2.25 1.78 1.81; Al(s) 0.46 0.51 0.23; Al(s) -1.18 -1.90 0.13; Al(s) -3.62 -0.25 0.19; Al(s) -2.06 2.16 0.18"}}, "notes": ["No barrier was sought between the gas and its adsorbed state."], "run_times": ["a search for a fragment's poses with the learned potential PET-MAD (91 atoms): 425 s on 16 vCPUs (AMD EPYC).", "a search for a step's saddles with the learned potential PET-MAD (91 atoms): 875 s on 16 vCPUs (AMD EPYC).", "rev-vdW-DF2 search for a saddle and its ends in our DFT code, with the learned potential PET-MAD choosing the steps (91 atoms): 654 s on 16 vCPUs (AMD EPYC).", "rev-vdW-DF2 relaxation of a slab in our DFT code (84 atoms): 28 s on 16 vCPUs (AMD EPYC).", "rev-vdW-DF2 single point on a slab in our DFT code, with a search for lower electronic states, 3 runs (84 to 91 atoms): 19 to 314 s each on 16 vCPUs (AMD EPYC).", "r²SCAN+rVV10 single point on a slab in our DFT code, with a search for lower electronic states, 2 runs (84 to 91 atoms): 89 to 163 s each on 16 vCPUs (AMD EPYC).", "optB88-vdW single point on a slab in our DFT code, with a search for lower electronic states, 2 runs (84 to 91 atoms): 42 to 60 s each on 16 vCPUs (AMD EPYC).", "RPBE single point on a slab in our DFT code, with a search for lower electronic states, 2 runs (84 to 91 atoms): 21 to 36 s each on 16 vCPUs (AMD EPYC).", "searches for saddles and their ends with a learned potential, and not DFT (91 atoms): 23 s on one shared H100.", "rev-vdW-DF2 force constants of an adsorbate by finite differences in our DFT code, 2 runs (91 atoms): 310 to 444 s each on 16 vCPUs (AMD EPYC)."]}